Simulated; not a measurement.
{"material": "amorphous SiO₂/largely crystalline HfO₂ with an oxide layer of 75% Gd and 25% Ge", "family": "dipole layers between amorphous silica and largely crystalline hafnia", "design": {"dopant": "Ge", "codopant": "Gd", "share": 75}, "added_cations_1e14_per_cm2": {"Gd": 5.44, "Ge": 1.81}, "method": "Learned potentials made this structure. NEP89 quenched the two films, and PET-MAD relaxed them, and then, with every mass set to 25 u, melted the middle of the stack at 5000 K, held it at 3200 K for 4.5 ps, cooled it to 1400 K in 9 ps and then to 100 K, and relaxed it. r²SCAN in VASP at 420 eV (PAW, Γ point, dipole correction) then relaxed it for up to 12 steps, towards 0.12 eV/Å. Atoms tagged 0 stayed where the potentials put them, and those tagged 2 moved as one body. A threshold shift is the vacuum step of a blank, which is the same stack with a layer of HfO₂, less this stack's. The learned potential is poor for open 4f shells, so it melted Y in place of Gd, and only the DFT relaxation tells the two apart. There Gd is trivalent, with its 4f electrons held in the core, so their levels are left out of the gap. Our DFT code has no PAW file of Eu, Gd or Yb with 4f in the core, so VASP calculated these cells. The undoped ones are our DFT code's.", "check_against_measurements": "This method missed its check: for six elements, differences between mean shifts were 0.32 V off, where 0.25 was allowed and predicting no change gives 0.44. That supports a large change's direction, and not its size. The other quantities are unchecked. Measured with Gd alone, in other stacks: about −0.35 V from a cap of unknown dose, though +0.11 V without the gate's silicon overlayer (Caraveo-Frescas et al., Applied Physics Letters, 2012). No measured shift was compared for Ge.", "limits": "There is no silicon channel, gate metal or fixed charge, and the layer was put at the interface by hand. The potentials have no explicit long-range electrostatics. PET-MAD's energies favour large dipoles more than r²SCAN's do, so it probably exaggerates differences between layers. The slab's free faces can set its gap. The melt's height is fixed by an assumed volume for each oxide, which the added thickness mostly repeats.", "note": "This is one small glass. Its step scatters from glass to glass by 0.6 to 1.2 V, depending on the layer, so only the mean of many is a prediction. A state's shares are of its weight inside VASP's PAW spheres, and another division would give other shares.", "zero_of_the_shifts": "The blank only adds HfO₂ to HfO₂, which should shift nothing, yet its vacuum step lies 0.26 ± 0.05 V from that of the stack with no layer, for an unknown cause. So the zero of these shifts is unsure by about that much, and those from the blank were mostly more negative than the measured ones.", "threshold_shift_of_all_cells_V": {"mean": -0.382, "standard_error": 0.074, "cells": 127, "mean_from_the_stack_with_no_layer": -0.122}, "r2SCAN": {"vacuum_step_hafnia_less_silica_eV": -1.466, "slab_gap_eV": 4.22, "highest_filled_state_shares": {"O": 0.91, "Si": 0.0, "Hf": 0.09, "Ge": 0.0, "Gd": 0.0}, "lowest_empty_state_shares": {"O": 0.14, "Si": 0.0, "Hf": 0.86, "Ge": 0.0, "Gd": 0.0}, "threshold_shift_V": -0.178, "largest_force_left_eV_per_angstrom": 0.123, "dopants": {"Gd": {"effective_coordination_number": 5.24, "oxygen_bond_angstrom": 2.316, "share_of_its_oxygens_on_Si": 0.42, "share_of_its_oxygens_on_Hf": 0.58}, "Ge": {"effective_coordination_number": 4.47, "oxygen_bond_angstrom": 1.8, "share_of_its_oxygens_on_Si": 0.12, "share_of_its_oxygens_on_Hf": 0.75}}, "Si_O_Si_bridges": 43, "oxygens_on_one_Si": 10, "O_O_bonds": 0}, "structure_from_the_learned_potentials": {"cell_angstrom": [10.5, 10.5, 29.0], "elements": "O Si Si O O Si Si O O Si O O Si O O O O O Si O O O O O O O O O Si O O Si O O O Si Si O O O Si O O O Si O O Si O O Si Si Si O Si O O O O Si O O Si Si Si O Si Si O O O O O O Hf O Hf Hf O O O O Hf Hf O Hf O O O O O O Hf Hf O O Hf Hf O O Hf O O Hf Hf O O O O Hf Hf O O Hf O O Hf O O O O O Hf O O Hf O Hf O Hf O O O O Hf O O O Hf O O O O Hf O O O O O Ge Gd Gd O O O O Gd Gd O O Gd Ge O Gd O", "tags": "011101000001011010001111010101010000000011110111101000111001010111011001112211222121221112221211221122122221111211211122121212111222221211221121111111111111111111111", "positions_angstrom": [[0.079, 10.281, 7.606], [9.607, 3.759, 10.518], [7.144, 5.5, 10.754], [0.607, 3.821, 9.75], [1.404, 2.57, 7.402], [7.055, 3.046, 9.052], [5.028, 10.358, 6.97], [2.867, 2.865, 5.292], [10.083, 4.404, 7.626], [9.795, 4.608, 6.014], [2.537, 8.238, 8.374], [4.527, 0.444, 11.131], [1.362, 2.436, 5.781], [8.942, 8.355, 11.689], [9.554, 0.316, 16.41], [9.0, 10.304, 5.447], [7.209, 7.08, 10.26], [5.268, 10.115, 8.549], [1.043, 3.939, 8.202], [8.203, 4.44, 5.663], [8.735, 9.111, 9.152], [6.15, 5.216, 11.974], [0.259, 10.132, 12.336], [0.972, 9.171, 10.068], [4.459, 1.349, 6.667], [0.914, 7.584, 12.776], [0.972, 0.906, 5.39], [3.076, 9.027, 13.274], [0.024, 10.211, 5.968], [2.292, 4.227, 11.635], [4.045, 9.175, 6.437], [5.669, 0.278, 10.028], [6.815, 3.069, 7.446], [0.403, 8.743, 5.447], [2.076, 5.134, 7.807], [9.358, 0.05, 8.658], [3.682, 5.298, 8.029], [0.218, 3.483, 5.254], [10.279, 6.094, 5.564], [7.656, 1.917, 5.327], [2.508, 5.667, 10.721], [9.73, 8.894, 18.158], [8.756, 5.07, 10.953], [1.724, 1.377, 11.152], [0.621, 7.326, 6.187], [3.704, 5.328, 9.662], [7.148, 5.703, 17.973], [10.188, 8.638, 12.684], [6.785, 9.728, 10.677], [2.228, 7.192, 5.977], [2.558, 7.532, 13.076], [4.264, 2.882, 6.138], [7.805, 0.562, 6.192], [8.265, 0.832, 7.737], [0.684, 0.106, 10.839], [6.275, 1.777, 9.694], [6.607, 4.534, 9.532], [6.435, 10.212, 6.188], [4.238, 3.925, 7.395], [0.481, 5.594, 16.74], [4.31, 6.599, 7.275], [1.288, 6.524, 10.045], [3.308, 7.849, 6.986], [1.363, 2.816, 12.01], [1.149, 7.854, 9.071], [9.995, 0.772, 9.955], [7.058, 3.302, 5.875], [7.877, 8.549, 10.439], [3.206, 6.655, 11.793], [5.545, 3.432, 5.258], [0.199, 7.421, 7.772], [8.604, 2.905, 9.582], [9.636, 7.222, 20.075], [4.671, 2.529, 13.735], [4.162, 3.793, 22.22], [0.28, 3.796, 23.695], [5.667, 9.088, 19.633], [6.728, 5.822, 15.855], [5.577, 5.548, 21.738], [3.048, 5.542, 21.932], [2.722, 0.291, 23.743], [6.862, 3.748, 19.599], [6.826, 2.042, 23.321], [0.601, 5.555, 19.679], [8.299, 5.543, 21.933], [6.826, 9.041, 23.321], [1.713, 3.852, 19.928], [4.462, 5.217, 17.99], [7.094, 9.21, 17.766], [7.971, 7.291, 23.745], [5.531, 3.796, 23.693], [5.575, 2.046, 21.735], [3.157, 3.64, 18.446], [1.577, 9.04, 23.322], [5.373, 7.475, 16.212], [9.628, 3.889, 20.054], [1.576, 5.542, 23.323], [4.163, 7.293, 22.222], [3.1, 3.299, 16.309], [1.747, 5.158, 17.757], [1.576, 2.042, 23.321], [0.281, 0.295, 23.694], [4.52, 2.048, 18.055], [9.414, 3.793, 22.221], [9.413, 7.294, 22.221], [0.28, 7.297, 23.697], [0.326, 2.046, 21.737], [9.661, 2.331, 18.04], [9.955, 0.366, 19.895], [8.356, 7.37, 18.384], [5.648, 5.633, 19.594], [3.049, 9.042, 21.933], [1.036, 7.032, 16.237], [8.121, 3.706, 18.055], [7.972, 0.291, 23.744], [5.041, 4.962, 15.195], [8.606, 0.378, 18.135], [4.403, 3.779, 20.11], [2.721, 7.289, 23.745], [3.048, 2.044, 21.932], [6.934, 7.423, 19.759], [8.298, 9.043, 21.933], [3.254, 0.356, 17.565], [2.722, 3.792, 23.746], [1.674, 7.192, 19.688], [9.412, 0.293, 22.22], [1.78, 9.6, 18.222], [5.851, 1.886, 19.626], [4.4, 0.293, 20.079], [4.162, 0.293, 22.22], [5.53, 0.297, 23.694], [0.328, 5.547, 21.738], [8.299, 2.044, 21.931], [5.53, 7.296, 23.696], [0.619, 8.828, 19.652], [0.327, 9.046, 21.737], [4.533, 9.244, 17.902], [7.285, 3.89, 16.187], [6.827, 5.542, 23.322], [5.577, 9.046, 21.738], [4.504, 7.288, 20.118], [0.169, 4.382, 15.766], [7.972, 3.792, 23.745], [0.389, 2.267, 19.632], [1.902, 1.876, 18.297], [7.305, 6.688, 14.106], [4.854, 0.28, 15.985], [7.164, 1.859, 17.876], [2.09, 0.364, 15.895], [7.999, 8.133, 14.774], [3.441, 6.286, 16.327], [5.261, 2.646, 15.839], [3.001, 6.443, 14.2], [9.585, 8.717, 14.215], [9.802, 5.675, 17.942], [8.372, 7.284, 16.296], [4.441, 4.696, 13.119], [3.617, 0.67, 13.033], [10.262, 3.105, 11.882], [1.808, 2.367, 13.493], [1.212, 2.448, 15.705], [5.76, 9.254, 16.445], [7.017, 0.214, 19.816], [0.511, 9.297, 16.266], [6.905, 9.457, 15.022]]}, "structure_after_r2SCAN": {"cell_angstrom": [10.5, 10.5, 29.0], "elements": "O Si Si O O Si Si O O Si O O Si O O O O O Si O O O O O O O O O Si O O Si O O O Si Si O O O Si O O O Si O O Si O O Si Si Si O Si O O O O Si O O Si Si Si O Si Si O O O O O O Hf O Hf Hf O O O O Hf Hf O Hf O O O O O O Hf Hf O O Hf Hf O O Hf O O Hf Hf O O O O Hf Hf O O Hf O O Hf O O O O O Hf O O Hf O Hf O Hf O O O O Hf O O O Hf O O O O Hf O O O O O Ge Gd Gd O O O O Gd Gd O O Gd Ge O Gd O", "tags": "011101000001011010001111010101010000000011110111101000111001010111011001112211222121221112221211221122122221111211211122121212111222221211221121111111111111111111111", "positions_angstrom": [[0.079, 10.281, 7.606], [9.603, 3.757, 10.527], [7.193, 5.546, 10.727], [0.588, 3.817, 9.737], [1.404, 2.57, 7.402], [7.031, 3.06, 9.062], [5.028, 10.358, 6.97], [2.867, 2.865, 5.292], [10.083, 4.404, 7.626], [9.795, 4.608, 6.014], [2.537, 8.238, 8.374], [4.556, 0.389, 11.228], [1.362, 2.436, 5.781], [9.036, 8.536, 11.61], [9.851, 0.741, 16.07], [9.0, 10.304, 5.447], [7.279, 7.125, 10.259], [5.268, 10.115, 8.549], [1.043, 3.939, 8.202], [8.203, 4.44, 5.663], [8.749, 9.096, 9.084], [6.212, 5.275, 11.95], [0.52, 10.25, 12.233], [0.991, 9.246, 9.988], [4.459, 1.349, 6.667], [0.958, 7.632, 12.624], [0.972, 0.906, 5.39], [3.063, 8.936, 13.62], [0.024, 10.211, 5.968], [2.299, 4.351, 11.538], [4.045, 9.175, 6.437], [5.643, 0.288, 10.051], [6.815, 3.069, 7.446], [0.403, 8.743, 5.447], [2.076, 5.134, 7.807], [9.358, 0.05, 8.658], [3.682, 5.298, 8.029], [0.218, 3.483, 5.254], [10.279, 6.094, 5.564], [7.656, 1.917, 5.327], [2.536, 5.793, 10.683], [9.916, 9.247, 17.766], [8.79, 5.094, 10.934], [1.758, 1.544, 10.873], [0.621, 7.326, 6.187], [3.733, 5.405, 9.647], [7.34, 6.032, 17.645], [10.343, 8.79, 12.52], [6.834, 9.786, 10.632], [2.228, 7.192, 5.977], [2.556, 7.516, 13.064], [4.264, 2.882, 6.138], [7.805, 0.562, 6.192], [8.265, 0.832, 7.737], [0.788, 0.227, 10.705], [6.205, 1.81, 9.689], [6.63, 4.576, 9.51], [6.435, 10.212, 6.188], [4.238, 3.925, 7.395], [0.672, 5.932, 16.381], [4.31, 6.599, 7.275], [1.272, 6.575, 10.024], [3.308, 7.849, 6.986], [1.442, 2.888, 11.848], [1.137, 7.894, 9.049], [9.962, 0.786, 9.953], [7.058, 3.302, 5.875], [7.912, 8.604, 10.399], [3.254, 6.83, 11.702], [5.545, 3.432, 5.258], [0.199, 7.421, 7.772], [8.57, 2.9, 9.625], [9.81, 7.577, 19.699], [4.87, 2.652, 13.62], [4.331, 4.149, 21.833], [0.449, 4.152, 23.307], [5.853, 9.434, 19.274], [6.968, 6.099, 15.488], [5.746, 5.904, 21.35], [3.216, 5.899, 21.545], [2.89, 0.648, 23.355], [7.041, 4.091, 19.254], [6.994, 2.398, 22.933], [0.789, 5.911, 19.31], [8.468, 5.9, 21.545], [6.995, 9.398, 22.933], [1.878, 4.199, 19.561], [4.647, 5.53, 17.669], [7.309, 9.599, 17.388], [8.14, 7.648, 23.357], [5.7, 4.152, 23.305], [5.743, 2.402, 21.348], [3.338, 3.97, 18.093], [1.746, 9.397, 22.934], [5.635, 7.781, 15.856], [9.794, 4.245, 19.672], [1.745, 5.898, 22.935], [4.332, 7.65, 21.834], [3.274, 3.601, 16.024], [1.918, 5.478, 17.415], [1.745, 2.398, 22.933], [0.449, 0.652, 23.306], [4.73, 2.361, 17.729], [9.582, 4.149, 21.833], [9.581, 7.651, 21.833], [0.448, 7.654, 23.309], [0.494, 2.403, 21.349], [9.906, 2.726, 17.654], [10.129, 0.731, 19.499], [8.542, 7.721, 18.016], [5.838, 5.98, 19.23], [3.218, 9.398, 21.545], [1.218, 7.392, 15.944], [8.359, 4.088, 17.76], [8.14, 0.648, 23.356], [5.269, 5.232, 14.961], [8.833, 0.736, 17.737], [4.58, 4.111, 19.751], [2.89, 7.646, 23.358], [3.217, 2.401, 21.544], [7.11, 7.795, 19.369], [8.467, 9.4, 21.545], [3.474, 0.676, 17.277], [2.891, 4.148, 23.358], [1.835, 7.552, 19.302], [9.581, 0.65, 21.832], [1.987, 9.966, 17.909], [6.062, 2.235, 19.28], [4.566, 0.633, 19.692], [4.33, 0.65, 21.832], [5.698, 0.653, 23.306], [0.496, 5.904, 21.35], [8.467, 2.4, 21.543], [5.698, 7.652, 23.308], [0.777, 9.18, 19.276], [0.495, 9.402, 21.349], [4.73, 9.539, 17.542], [7.615, 4.238, 15.864], [6.996, 5.898, 22.934], [5.746, 9.402, 21.35], [4.691, 7.635, 19.741], [0.34, 4.752, 15.386], [8.141, 4.148, 23.357], [0.583, 2.624, 19.267], [2.099, 2.186, 17.978], [7.548, 6.96, 13.743], [5.028, 0.541, 15.596], [7.393, 2.225, 17.532], [2.402, 0.682, 15.558], [8.16, 8.427, 14.442], [3.648, 6.685, 16.061], [5.591, 2.965, 15.642], [2.917, 6.268, 14.041], [9.778, 9.01, 14.042], [9.986, 6.02, 17.586], [8.516, 7.596, 15.973], [4.432, 4.714, 12.98], [3.807, 0.712, 13.322], [10.314, 3.127, 11.877], [1.993, 2.435, 13.3], [1.291, 2.75, 15.504], [5.971, 9.551, 16.092], [7.19, 0.562, 19.458], [0.789, 9.632, 15.856], [7.077, 9.767, 14.64]]}, "run_times": ["melt and quench of 2 cells with the learned potential PET-MAD, 64 runs (165 atoms): 3,140 to 6,475 s each on 4 vCPUs (AMD EPYC, Intel Xeon).", "r²SCAN relaxation in VASP, 128 runs (165 atoms): 1,196 to 7,557 s each on 16 vCPUs (AMD EPYC, Intel Xeon).", "HSE06 single point in VASP, 4 runs (165 atoms): 1,632 to 2,377 s each on 16 vCPUs (AMD EPYC)."]}